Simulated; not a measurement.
{"formula": "ScOI", "space_group": "C2/m", "property": "lattice thermal conductivity", "of": {"temperature_K": 600}, "method": {"name": "the phonons' Boltzmann equation with three-phonon, four-phonon and isotope scattering, and wave-like tunnelling between branches, on forces from r²SCAN+rVV10", "program": "The DFT code, phono3py 4.13 and FourPhonon 1.3, with our own scripts for the force constants", "known_error": "In our test of r²SCAN+rVV10 near 300 K on 14 crystals of layers or chains, and none of molecules, it was typically a factor of 1.4 from the measured value, and mostly too high."}, "notes": ["The crystal is taken as perfectly ordered, and any mixing of its elements on one kind of site, as in a solid solution, would usually lower the conductivity, and greatly if their masses differ widely.", "The conductivity is a mean over directions, for the perfect lattice as it is at 0 K, whether or not that survives to this temperature.", "The force constants were fitted to the forces in 118 randomly displaced supercells, with Born charges found by perturbation theory with r²SCAN.", "The strongest bonds set the cubic forces' share, which says little of a loosely held atom.", "The carriers' medians are weighted by the heat that each mode carries, and that of the free path needn't be the product of the other two. These medians follow whichever modes still carry the heat, so more scattering can raise them.", "Branches are counted from the lowest at each wavevector.", "The phonons' mesh has 810 wavevectors, and a listed mode's share of the heat is that of all its equivalent wavevectors together. The modes nearest Γ also stand for the longer waves that the mesh misses, so their shares, and those of the lowest frequencies, depend on the mesh. The four-phonon rates are sampled at random, so the lifetime and share of a mode that is scattered mostly that way can be far off.", "Tunnelling between branches is in the conductivity, and is left out of the shares of the heat and of the medians.", "An element's sites are numbered in the order in which the structure lists them.", "Wavevectors q are in the reciprocal axes of the conventional cell.", "The values leave out spin–orbit coupling.", "The remaining notes are on the crystal's structure and ground state.", "The gap in r²SCAN+rVV10 is typically 20 to 30% too narrow, by our tests.", "With spin–orbit coupling a gap in r²SCAN+rVV10 is usually too narrow, so it needn't be nearer the real one than the gap without."], "caution": "Some of these results are doubtful; see the notes after them.", "values": {"conductivity_W_per_m_K": 2.0, "conductivity_by_axis_W_per_m_K": {"a": null, "b": 3.3, "c": null}, "isotopically_pure_conductivity_W_per_m_K": 2.0, "conductivity_in_100_nm_grains_W_per_m_K": 1.8, "frequency_below_which_heat_is_carried_in_100_nm_grains_cm-1": {"50%": 74, "90%": 475}, "percent_of_heat_by_the_lowest_three_branches_in_100_nm_grains": 28, "lattice_thermal_diffusivity_mm2_per_s": 1.1, "isochoric_heat_capacity_MJ_per_m3_K": 1.77, "heat_carriers": {"median_free_path_nm": 3.7, "median_speed_km_per_s": 2.2, "median_lifetime_ps": 2.2, "percent_of_heat_capacity_that_carries_half_the_heat": 7.1}, "frequency_below_which_heat_is_carried_cm-1": {"50%": 65, "90%": 468}, "percent_of_heat_by_frequency_cm-1": {"0 to 100": 62, "100 to 200": 11, "200 to 300": 7, "300 to 400": 4, "400 to 500": 11, "500 to 600": 5, "over 600": 1}, "percent_of_heat_by_branch": {"1": 12, "2": 10, "3": 9, "4": 13, "5": 4, "6": 5, "7 to 36": 46}, "modes_that_carry_the_most_heat": [{"branch": 4, "at": "q = (0, 0, 1/9)", "equivalent_wavevectors": 2, "frequency_cm-1": 25, "speed_km_per_s": 4.7, "lifetime_ps": 23, "percent_of_heat": 2.0}, {"branch": 4, "at": "q = (1/3, 0, −1/9)", "equivalent_wavevectors": 2, "frequency_cm-1": 27, "speed_km_per_s": 4.4, "lifetime_ps": 18, "percent_of_heat": 1.3}, {"branch": 4, "at": "q = (1/3, 0, 1/9)", "equivalent_wavevectors": 2, "frequency_cm-1": 27, "speed_km_per_s": 4.1, "lifetime_ps": 21, "percent_of_heat": 1.3}, {"branch": 2, "at": "q = (1/3, 1/15, 0)", "equivalent_wavevectors": 4, "frequency_cm-1": 21, "speed_km_per_s": 2.9, "lifetime_ps": 17, "percent_of_heat": 1.1}, {"branch": 1, "at": "q = (1/3, 1/15, 0)", "equivalent_wavevectors": 4, "frequency_cm-1": 16, "speed_km_per_s": 2.2, "lifetime_ps": 22, "percent_of_heat": 0.8}, {"branch": 2, "at": "q = (0, 1/15, 0)", "equivalent_wavevectors": 2, "frequency_cm-1": 19, "speed_km_per_s": 3.0, "lifetime_ps": 19, "percent_of_heat": 0.8}, {"branch": 3, "at": "q = (1/3, 0, 0)", "equivalent_wavevectors": 2, "frequency_cm-1": 16, "speed_km_per_s": 2.6, "lifetime_ps": 24, "percent_of_heat": 0.7}, {"branch": 3, "at": "q = (0, 1/15, 0)", "equivalent_wavevectors": 2, "frequency_cm-1": 27, "speed_km_per_s": 3.8, "lifetime_ps": 9.3, "percent_of_heat": 0.6}], "heat_capacity_weighted_anharmonic_linewidth_percent_of_frequency": 4.3, "cubic_forces_at_classical_thermal_displacements_percent_of_harmonic": 21, "four_phonon_percent_of_heat_carrying_phonons_scattering": 20, "tunnelling_percent_of_conductivity": 14}, "structure": {"cell": {"a": 19.325, "b": 3.853, "c": 7.195, "beta": 93.51}, "sites": [["Sc", "4i", 0.1998, 0, 0.1174], ["Sc", "4i", 0.2012, 0, 0.616], ["O", "4i", 0.2553, 0, 0.372], ["O", "4i", 0.2555, 0, 0.8799], ["I", "4i", 0.0834, 0, 0.8436], ["I", "4i", 0.3978, 0, 0.6489]], "relaxed_in": "r²SCAN+rVV10", "starting_structure": "a calculated one from the Materials Project"}, "ground_state": {"method": "r²SCAN+rVV10", "program": "dft", "energy_above_hull_meV_per_atom": 0, "magnetic_order": "none"}, "notes_on_the_results": {"notes": ["The lowest value by direction isn't settled, since much of it is tunnelling between modes, which this method overestimates across weakly bound layers or chains. So only the highest counts as a value.", "The conductivity would be 32% higher without four-phonon scattering, and 5% lower in the relaxation-time approximation.", "Our own correction for the longest sound waves, which phono3py's mesh samples poorly, gives 5% of the conductivity.", "The grains' walls are taken to scatter every phonon. The conductivity in grains includes 0.28 W/(m K) of tunnelling, which was calculated again with the walls' scattering added to the modes' widths.", "Tunnelling isn't calculated again for the mean values without four-phonon scattering and with one isotope of each element, but is held at 0.28 W/(m K).", "By the fitted force constants, the lowest optical mode at Γ is 24 cm⁻¹, moving the atoms mostly along b, with 100% of its kinetic energy on I (75% on I1 and 25% on I2); and the lowest mode of the waves that double the cell, at the zone-boundary point q = (1, 0, 0), is 13 cm⁻¹, moving the atoms mostly along b, with 55% of its kinetic energy on I (28% on I2 and 28% on I1), 33% on Sc (17% on Sc1 and 16% on Sc2) and 12% on O. Under 40 cm⁻¹ the fit can be off by tens of cm⁻¹, and can hide a weak instability. A mode can be low because its atoms are heavy, so these shares needn't show which atom is held most loosely.", "At 600 K its phonons are strongly damped. Heat then also shifts their frequencies, which is left out, and can change the value by a third or more.", "A separate calculation of its harmonic spectrum, by frozen waves, found no imaginary mode at its own wavevectors.", "The remaining notes are on the crystal's structure and ground state.", "Learned potentials relaxed some other structures of this formula and put them higher, and DFT didn't calculate them, so one may still be lower."]}, "run_times": {"this_property": ["Drawing of randomly displaced supercells: 2 s on 4 vCPUs (AMD EPYC).", "r²SCAN+rVV10 single point, 114 runs: from 7 s (48 atoms, 4 k-points) to 18 s (60 atoms, 8 k-points) on 16 vCPUs (AMD EPYC), summing to 22 min.", "r²SCAN+rVV10 single point, 8 runs: from 13 s to 16 s (both of those: 36 atoms, 4 k-points) on 4 vCPUs (AMD EPYC), summing to 2.0 min.", "r²SCAN DFPT permittivity and Born charges with their ground state (12 atoms, 60 k-points, further k-points of its own for the field's response): 35 s on 16 vCPUs (AMD EPYC).", "phono3py and FourPhonon, phonon Boltzmann transport with three-phonon scattering and randomly sampled four-phonon processes, after a fit of force constants to given forces (12 atoms, 810 three-phonon q-points): 7.1 min on 16 vCPUs (AMD EPYC).", "Together these used 8.0 vCPU-hours."]}}